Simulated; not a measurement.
{"formula": "BiCrO4F", "space_group": "C2/m", "property": "orbital make-up of the electronic states", "method": {"name": "r²SCAN, with Löwdin's projections of the states", "program": "our DFT code", "known_error": "In our tests on 61 crystals, our DFT code and VASP agreed within 0.05 eV on a centre and 1 point on a share nine times in ten, but another choice of orbitals often changes a share by 10 to 60% of itself, and typically moves a centre by 0.1 eV, or by 0.3 for an early metal's d and 0.7 for a metal's p."}, "notes": ["Our DFT code projects the states on free atoms' orbitals, made orthogonal by Löwdin's method, and our own script averages over energy, so counts and shares are approximate.", "A shell's centre is the mean energy of the middle 80% of its filled states, over all its element's atoms, and its marks are the means around their 10% and 90% points. Its count includes its share of the bonds, so a formally empty shell has one too.", "What a shell has below the lowest energy that is counted, as in the 2s bands of N, O and F, is left out, so its count can be short.", "Energies are from the valence-band top, and states are counted down to −12 eV, or −17 for Bi 6s. A shell may have gaps between its marks, so its centre is a mean and needn't be a level. Weight in a distant band can pull a mark far out, and the centre too.", "The shares of the highest filled and the lowest empty state are means over any states that are degenerate with them. Those within 0.3 eV can differ, since a flatter band nearby can outweigh that state.", "The rest of the states lies in shells that aren't named, such as most elements' outer s, or in no orbital, as between the atoms. Most metals' empty p shells aren't projected on, so their neighbours' counts and shares take in part of that weight.", "These states are calculated without spin–orbit coupling, which would split Bi 6p."], "values": {"filled_shells": {"Bi 6s": {"electrons_per_atom": 1.8, "centre_eV": -7.38, "lower_mark_eV": -9.4, "upper_mark_eV": -0.6}, "Bi 6p": {"electrons_per_atom": 1.0, "centre_eV": -4.15, "lower_mark_eV": -4.9, "upper_mark_eV": -1.7}, "Cr 3d": {"electrons_per_atom": 3.9, "centre_eV": -3.73, "lower_mark_eV": -4.8, "upper_mark_eV": -2.3}, "O 2p": {"electrons_per_atom": 4.7, "centre_eV": -2.26, "lower_mark_eV": -4.6, "upper_mark_eV": -0.5}, "F 2p": {"electrons_per_atom": 5.6, "centre_eV": -2.77, "lower_mark_eV": -4.7, "upper_mark_eV": -1.6}}, "shares_within_0.3_eV_of_the_valence_band_top_percent": {"O 2p": 72, "Bi 6s": 12, "F 2p": 10, "Cr 3d": 3, "Bi 6p": 1, "the rest": 2}, "shares_within_0.3_eV_of_the_conduction_band_bottom_percent": {"Cr 3d": 55, "O 2p": 31, "Bi 6p": 8, "F 2p": 1, "the rest": 5}, "shares_of_the_highest_filled_state_percent": {"O 2p": 66, "Bi 6s": 17, "F 2p": 13, "Cr 3d": 1, "Bi 6p": 1, "the rest": 2}, "shares_of_the_lowest_empty_state_percent": {"Cr 3d": 56, "O 2p": 28, "Bi 6p": 9, "F 2p": 1, "the rest": 6}}, "structure": {"cell": {"a": 9.503, "b": 7.255, "c": 6.776, "beta": 106.58}, "sites": [["Bi", "4i", 0.2037, 0, 0.1262], ["Cr", "4i", 0.3495, 0, 0.7166], ["O", "4i", 0.2476, 0, 0.4778], ["O", "4i", 0.4801, 0, 0.2741], ["O", "8j", 0.1885, 0.3193, 0.1558], ["F", "4i", 0.0143, 0, 0.8213]], "relaxed_in": "r²SCAN", "starting_structure": "a calculated one from the Alexandria database"}, "ground_state": {"method": "r²SCAN", "program": "our DFT code", "energy_above_hull_meV_per_atom": 0, "magnetic_order": "none"}, "notes_on_the_results": {"notes": ["The remaining notes are on the crystal's structure and ground state.", "Without spin–orbit coupling, a wide gap in r²SCAN of an oxide of Bi is typically within about 10% of the measured edge of absorption."]}, "run_times": {"this_property": ["Our DFT code, r²SCAN single point with density of states (14 atoms, 100 k-points, 900-point k-mesh for the density of states): 26 s on 16 vCPUs (AMD EPYC)."]}}